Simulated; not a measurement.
{"formula": "Sc2MgHf", "space_group": "R3m", "property": "Bader charges", "method": {"name": "r²SCAN, with Bader's analysis of the density", "program": "our DFT code", "known_error": "In our tests on over 100 crystals, our DFT code's and VASP's mean charges of an element differed by 0.01 e in the median, and by about 0.3 e at most, in perchlorates, where our DFT code's match a calculation with all the electrons."}, "notes": ["A Bader charge is not an oxidation state: in a salt it's usually smaller, and in an alloy it also counts how the atoms share the space.", "Our own script averages the atoms' charges, and gives any maximum of the density on a bond between two like atoms of a non-metal or metalloid to those atoms.", "Electrons between the atoms, as in an electride, count as an atom's unless the density has a maximum there.", "The values leave out spin–orbit coupling."], "caution": "The crystal's structure or ground state is in some doubt; see the notes after the results.", "values": {"mean_charges_e": {"Sc": 0.85, "Mg": -0.36, "Hf": -1.33}, "mean_basin_volumes_Å3": {"Sc": 17.6, "Mg": 26.7, "Hf": 33.2}}, "structure": {"cell": {"a": 3.222, "c": 31.744}, "sites": [["Sc", "3a", 0, 0, 0], ["Sc", "3a", 0, 0, 0.1741], ["Mg", "3a", 0, 0, 0.4207], ["Hf", "3a", 0, 0, 0.5866]], "relaxed_in": "r²SCAN", "starting_structure": "a calculated one from the Alexandria database"}, "ground_state": {"method": "r²SCAN", "program": "our DFT code", "energy_above_hull_meV_per_atom": 69, "magnetic_order": "antiferromagnetic", "kind_of_order_is_decided_in_this_method": false}, "notes_on_the_results": {"notes": ["The remaining notes are on the crystal's structure and ground state.", "Another structure of this formula, one from OQMD in space group P4/mmm, lies 65 meV per atom below the crystal.", "The magnetic order is undecided, since the lowest states are too close to rank with confidence. DFT often gives a metal weak moments that the real one lacks, so this one's may not be real."]}, "run_times": {"this_property": ["Our DFT code, r²SCAN single point with Bader charges (8 atoms, 1,323 k-points, spin-polarised): 95 s on 16 vCPUs (Intel Xeon)."]}}